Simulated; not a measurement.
{"formula": "BiTiTaO6", "space_group": "P-31c", "property": "surface energy and band edges", "of": {"face": "(1 0 -1 2)", "termination": "2 O, with 2 O at 0.22 Å and TiTa at 0.61 Å beneath it as cut"}, "method": {"name": "r²SCAN on a slab, with HSE06 for the band edges that are marked so", "program": "dft", "known_error": "In our tests on ten faces, ionisation energies were on average 0.4 eV off in HSE06 and 0.8 in r²SCAN, and up to 1.1 and 1.7 too low (MgO), and seven faces' affinities 0.3 and 0.4 eV off on average, and up to 0.9 and 1.2; the surface energy is untested."}, "notes": ["The cut breaks 5.7 Bi–O (2.38 Å), 2.9 Ta–O (1.98 Å) and 2.9 Ti–O (1.96 Å) bonds per nm², for the two new faces together.", "The slab is bare and stoichiometric. A learned potential (PET-OMat) chose its cut and starting positions, from which r²SCAN relaxed it, with its middle held. A reconstruction may have been missed.", "The remaining notes are on the crystal's structure and ground state.", "With spin–orbit coupling a gap in r²SCAN is usually too narrow, so it needn't be nearer the real one than the gap without."], "structure": {"cell": {"a": 5.217, "c": 9.897}, "sites": [["Bi", "2b", 0, 0, 0], ["Ti", "2c", "1/3", "2/3", 0.25], ["Ta", "2d", "2/3", "1/3", 0.25], ["O", "12i", 0.0032, 0.3707, 0.1413]], "relaxed_in": "r²SCAN", "starting_structure": "a calculated one from the Alexandria database", "slab": {"atoms": 108, "thickness_A": 20.0, "surface_cell": {"a": 5.22, "b": 13.4, "gamma": 90.0}}}, "values": {"surface_energy_J_per_m2": 0.67, "ionisation_energy_eV": 6.23, "electron_affinity_eV": 4.11, "ionisation_energy_hse06_eV": 6.67, "electron_affinity_hse06_eV": 3.69, "gap_at_face_eV": 2.12, "tensile_surface_stress_averaged_over_directions_N_per_m": -0.2, "outer_atoms_move_out_from_slab_middle_A": {"O": -0.07}}, "ground_state": {"method": "r²SCAN", "program": "dft", "energy_above_hull_meV_per_atom": 21, "magnetic_order": "none"}, "notes_on_the_results": {"notes": ["The values leave out spin–orbit coupling, which takes the crystal's gap from 2.12 to 1.85 eV, and can move both band edges.", "The remaining notes are on the crystal's structure and ground state.", "Without spin–orbit coupling, a wide gap in r²SCAN of an oxide of Bi is typically within about 10% of the measured edge of absorption."]}, "run_times": {"this_property": ["The learned potential PET-OMat, first guess at the structure, which DFT may not use (18 atoms): 8 s on 4 vCPUs (AMD EPYC).", "The learned potential PET-OMat, screening and relaxations of candidate slabs, 3 runs (at most 128 atoms): from 2.3 min (1 face) to 12 min (13 faces) on 16 vCPUs (AMD EPYC), summing to 18 min.", "r²SCAN relaxation in a fixed cell, 8 runs (8 k-points, cell with vacuum): from 32 s (54 atoms, 8 steps) to 1.7 min (108 atoms, 8 steps) on 16 vCPUs, summing to 8.3 min.", "r²SCAN single point, 13 runs: from 11 s (36 atoms, 36 k-points) to 1.9 min (108 atoms, 8 k-points, cell with vacuum) on 16 vCPUs, summing to 6.9 min.", "r²SCAN single point, 2 runs (18 atoms): 13 s (64 k-points) and 16 s (72 k-points) on 4 vCPUs (Intel Xeon).", "r²SCAN single point with band energies, 4 runs (bands at 22 k-points, cell with vacuum): from 61 s (90 atoms, 12 k-points) to 1.9 min (108 atoms, 8 k-points) on 16 vCPUs (AMD EPYC), summing to 6.1 min.", "r²SCAN single point with band energies, 2 runs (18 atoms, 48 k-points, bands at 1 k-point): 6 s each on 4 vCPUs (Intel Xeon).", "HSE06 single point with band energies (18 atoms, 48 k-points, bands at 1 k-point): 15 s on 16 vCPUs (AMD EPYC).", "HSE06 single point, 4 runs (cell with vacuum): from 76 s (54 atoms, 6 k-points) to 1.9 min (72 atoms, 6 k-points) on 16 vCPUs, summing to 6.2 min.", "Together these used 12 vCPU-hours.", "These runs were for 4 cuts of its faces together."]}}